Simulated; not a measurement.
{"formula": "C6H13Cl2Fe2NO11", "space_group": "Cc", "property": "magnetic ground state among collinear orders", "method": {"name": "r²SCAN+U+rVV10 (U = 2.5 eV on Fe)", "program": "dft", "known_error": "On oxides and halides with a U in our tests, it told rightly whether a magnet has a net moment or is an antiferromagnet in 158 of 184, missed measured ordered moments by 0.3 μB on average, and gave an order to 10 of 11 that really have none. Its competing phases and elements may have used any of our builds. Put on one zero, their energies agreed within 0.13 meV per atom in nine of ten, but about one magnetic run in fifty ended in another state."}, "notes": ["The moments are spins alone, and a site's is that within a sphere whose radius is about 0.4 of its atom's shortest bond.", "A label such as Fe1 counts that element's sites, in the structure's order.", "In our tests on oxides, the gap in r²SCAN with a U missed measured ones by 0.5 eV on average, and was about as often too wide as too narrow."], "caution": "Some of these results are doubtful; see the notes after them.", "values": {"magnetic_order": "ferrimagnetic", "kind_of_order_is_decided_in_this_method": true, "net_moment_μB_per_formula_unit": 0.0, "site_moments_μB": {"Fe1": 3.91, "Fe2": -3.92, "O1": 0.04, "O3": -0.05, "O4": 0.04, "O5": -0.05, "O6": 0.06, "O7": -0.04, "O9": 0.05, "O10": -0.04, "Cl1": -0.12, "Cl2": 0.12}, "list_of_orders": [{"order": "the ground state's order (spins opposed in all of the Fe1–Fe2 pairs at 3.53 Å, all at 5.40 Å, all at 5.46 Å and none of the Fe1–Fe1 pairs at 6.45 Å)", "energy_meV_per_magnetic_atom": -61}, {"order": "spins opposed in all of the Fe1–Fe2 pairs at 3.53 Å, all at 5.40 Å, none at 5.46 Å and none of the Fe1–Fe1 pairs at 6.45 Å", "energy_meV_per_magnetic_atom": -52}, {"order": "spins opposed in all of the Fe1–Fe2 pairs at 3.53 Å, none at 5.40 Å, all at 5.46 Å and all of the Fe1–Fe1 pairs at 6.45 Å", "energy_meV_per_magnetic_atom": -50}, {"order": "parallel spins", "energy_meV_per_magnetic_atom": 0}]}, "structure": {"cell": {"a": 9.024, "b": 14.482, "c": 12.971, "beta": 113}, "sites": [["N", "4a", 0.0027, 0.1112, 0.0004], ["H", "4a", 0.0353, 0.2426, 0.9464], ["H", "4a", -0.0108, 0.0725, 0.9306], ["H", "4a", 0.072, 0.0583, 0.3749], ["H", "4a", 0.1231, 0.1113, 0.0513], ["H", "4a", 0.161, 0.4273, 0.5591], ["H", "4a", 0.1924, 0.323, 0.4045], ["H", "4a", 0.2424, 0.2194, 0.3548], ["H", "4a", 0.2796, 0.3262, 0.3034], ["H", "4a", 0.3285, 0.5516, 0.5856], ["H", "4a", 0.389, 0.4217, 0.8404], ["H", "4a", 0.4469, 0.2588, 0.5464], ["H", "4a", 0.4403, 0.4223, 0.5416], ["H", "4a", 0.3909, 0.4873, 0.6931], ["Fe", "4a", 0.0325, 0.2988, 0.6205], ["Fe", "4a", 0.4083, 0.0395, 0.8999], ["C", "4a", 0.0589, 0.4296, 0.7912], ["C", "4a", 0.1655, 0.1677, 0.7912], ["C", "4a", 0.2804, 0.2906, 0.3778], ["C", "4a", 0.2905, 0.1833, 0.7399], ["C", "4a", 0.3783, 0.0847, 0.2238], ["C", "4a", 0.4462, 0.2916, 0.4706], ["O", "4a", 0.0374, 0.2124, 0.7512], ["O", "4a", 0.0615, 0.3902, 0.5222], ["O", "4a", 0.098, 0.4788, 0.8774], ["O", "4a", 0.1526, 0.3908, 0.755], ["O", "4a", 0.202, 0.1101, 0.8698], ["O", "4a", 0.255, 0.2424, 0.6627], ["O", "4a", 0.2837, 0.0419, 0.2553], ["O", "4a", 0.3356, 0.4881, 0.6107], ["O", "4a", 0.3401, 0.1392, 0.1416], ["O", "4a", 0.4153, 0.1359, 0.7794], ["O", "4a", 0.4649, 0.4668, 0.8345], ["Cl", "4a", 0.344, 0.065, 0.5079], ["Cl", "4a", 0.3815, 0.307, 0.9923]], "relaxed_in": "r²SCAN+U+rVV10 (U = 2.5 eV on Fe)", "starting_structure": "a measured one from the Crystallography Open Database"}, "ground_state": {"method": "r²SCAN+U+rVV10", "program": "dft", "energy_above_hull_meV_per_atom": 101}, "notes_on_the_results": {"notes": ["By their coarse meshes of k-points, the list's energies can be several meV off.", "Its opposed Fe moments are equal, as in an antiferromagnet, and it counts as ferrimagnetic only because no symmetry relates their sites. Spins are opposed in all of the Fe1–Fe2 pairs at 3.52 Å.", "This is the lowest state found from 11 collinear starts. The list's distances and energies, per Fe, are from rougher runs with fewer k-points, on the structure relaxed from parallel spins. With the two compared states relaxed and with the full k-points, this state lies 63 meV per Fe below parallel spins. The list leaves out further states, from −40 up."]}}